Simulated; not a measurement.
{"formula": "Y2Rh2Sb", "space_group": "Immm", "property": "optical response and colour of a metal", "method": {"name": "r²SCAN", "program": "dft", "known_error": "In our tests on 21 metals, its reflectance near 633 nm missed the measured one by 4 percentage points in the median, but by 19 to 28 in copper, TiN and AuAl₂, and in an earlier test by 38 in VN."}, "notes": ["The spectrum is that of independent particles, without local fields or spin–orbit coupling. The free electrons' damping isn't calculated, but taken as 0.1 eV. The transitions between bands are smeared by 0.1 eV, and their lifetimes, which would smooth peaks and dips, are left out.", "A reflectance is a flat surface's at normal incidence, and the colour is that of its mirror reflection in daylight. They and ε are means over polarisations. The film is free-standing and has that mean ε, and the sunlight is AM1.5G. The sphere is far smaller than the wavelength, and a value for a range is a mean over photon energy. The dip is the lowest clear local minimum from 390 to 750 nm, and its place is only rough.", "The lowest plasmon is taken as the first energy at which ε₁ rises through zero with an ε₂ under 2, or under 5 if that zero is sharp. The strongest peak of energy loss can lie far higher. Over 8 eV ε₁ often grazes zero, so the plasmon can be many eV wide, and another zero could have counted. Its energy hasn't been tested against measurement."], "values": {"unscreened_plasma_energy_of_free_electrons_eV": 3.67, "least_unscreened_plasma_energy_over_polarisations_eV": 2.53, "polarisation_of_plasmon_and_onset": "along a", "lowest_plasmon_eV": 13.39, "interband_onset_eV": null, "reflectance_percent": {"450 nm": 47, "550 nm": 48, "633 nm": 43, "650 nm": 42}, "permittivity_at_633_nm": {"ε1": 8.1, "ε2": 14}, "dip_in_reflectance": {"wavelength_nm": 660, "reflectance_percent": 42}, "interband_ε2": {"0.5 eV": 21, "0.75 eV": 32, "1 eV": 26, "1.25 eV": 21, "1.5 eV": 16, "2 eV": 15, "3 eV": 16, "5 eV": 8.5}, "colour_CIELAB": {"L*": 74, "a*": -3, "b*": 0, "C*": 3}, "sunlight_absorbed_by_an_opaque_piece_percent": 48, "daylight_through_a_10_nm_film_percent": 25, "width_of_hyperbolic_range_eV": 0.11, "absorption_of_a_small_sphere_in_water_um2_per_um3": {"400 to 700 nm": 14, "700 to 1350 nm": 6.6}, "mean_interband_ε2_from_800_to_2500_nm": 24}, "structure": {"cell": {"a": 4.402, "b": 5.793, "c": 8.275}, "sites": [["Y", "4i", 0, 0, 0.2966], ["Rh", "4g", 0, 0.271, 0], ["Sb", "2b", 0, 0.5, 0.5]], "relaxed_in": "r²SCAN", "starting_structure": "a calculated one from the Alexandria database"}, "ground_state": {"method": "r²SCAN", "program": "dft", "energy_above_hull_meV_per_atom": 39, "magnetic_order": "none"}, "notes_on_the_results": {"notes": ["The free electrons' plasma energy is 3.67 eV (5.2 along a, 2.5 along b and 2.6 along c). The plasmon is given for light polarised along a, where the crystal conducts best. That polarisation's ε₁ first rises through zero at 1.81 eV, but with an ε₂ of 10 that is too damped to count as a plasmon. The lowest zero that is sharp, or has little loss, is the plasmon at 13.39 eV.", "Up to 8 eV, the mean ε₂ of the transitions between bands has local peaks of 32 at 0.8 eV and 19 at 2.3 eV. For light polarised along a, the ε₂ of the transitions between bands is already over 1 at 0.3 eV, the lowest energy that is looked at, so no onset is given. A clear window, in which it stays under 1 just above the plasmon, is looked for only where the plasmon lies under 5 eV.", "At 633 nm, depending on the polarisation, it reflects 41% along a, 48% along b and 40% along c, a contrast of 9 points by the unrounded values.", "Between 0.5 and 5 eV, a small sphere of it in water absorbs with its most prominent peak at 1.76 eV, where its cross-section for each volume is 12 μm² per μm³ and ε is −1.3 + 10i for the polarisation that absorbs most. By 5 eV that cross-section has risen further, to 60. The sphere's plasmon needs ε₁ near −3.5 and a small ε₂.", "From 0.47 eV to 0.58 eV the crystal is hyperbolic: ε₁ is negative for one polarisation and positive for another, and in both larger in size than ε₂. The loss matters least at 0.52 eV, where ε is −88 + 39i along a, −8.8 + 24i along b and 35 + 28i along c. Its lower end is set by the positive ε₁, and just beyond it ε is 22 + 23i along c. Its upper end is set by the positive ε₁, and just beyond it ε is 42 + 42i along c."]}, "run_times": {"this_property": ["r²SCAN single point with independent-particle optics (5 atoms, 576 k-points, 288-point k-mesh for the optics, 87 bands, k·p interpolation between the k-points): 40 s on 4 vCPUs (Intel Xeon)."]}}